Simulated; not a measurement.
{"formula": "CsYbF3", "space_group": "Pm-3m", "property": "Seebeck coefficient against doping and temperature", "of": {"carriers": "electrons"}, "method": {"name": "Boltzmann equation at a constant relaxation time, on r²SCAN's bands with spin–orbit coupling", "program": "The DFT code and BoltzTraP2 26.3.1", "known_error": "In our tests on six undoped semimetals at 300 K, it had the wrong sign in four, and missed the measured coefficients by 9 to 177 μV/K. In later tests with the DFT code on ScAs and WSi₂, whose bands overlap by over 1 eV, it had the right signs, and missed their small coefficients by up to 7 μV/K. In our tests on 18 doped crystals with gaps under 1 eV in r²SCAN, it missed 76 measured coefficients by 24 μV/K in the median, and nine in ten by under 100."}, "notes": ["BoltzTraP2 interpolated the bands from 205 k-points that symmetry leaves distinct, and misses further points near the edges by about 2 meV.", "The undoped values hang on the gap, and the coefficient above all on the assumption that electrons and holes have the same relaxation time.", "Each mass is that of one parabolic band with as many electrons and the same conductivity or Seebeck coefficient. Those are of the electrons alone, and count the undoped crystal's own among them.", "While one sign of carrier conducts, the coefficient depends on how the relaxation time changes with energy, and not on its length. The second set of values has scattering in proportion to the density of states, which in doped crystals missed measurements by more, nearly always falling short, and sometimes had the wrong sign.", "Doping only moves the Fermi level in the static crystal's bands, which is crude at 10²¹ per cm³. Phonon drag and polarons are left out, and whether the crystal can be so doped or so heated isn't calculated.", "The remaining notes are on the crystal's structure and ground state.", "r²SCAN binds trivalent Yb too weakly, by about 0.6 eV for each Yb atom beyond its usual error, and divalent YbCl₂ by 0.4, in our tests against measurement."], "caution": "Some of these results are doubtful; see the notes after them.", "values": {"net_doping_per_cm3": [1e+18, 1e+19, 1e+20, 1e+21], "seebeck_coefficient_microvolt_per_K": {"300 K": [-40, -40, -39, -14], "600 K": [-35, -35, -35, -28], "900 K": [-41, -41, -41, -36]}, "seebeck_coefficient_with_scattering_by_density_of_states_microvolt_per_K": {"300 K": [-69, -69, -64, -5], "600 K": [-32, -32, -30, -14], "900 K": [-26, -26, -25, -16]}, "conductivity_over_relaxation_time_1e18_per_ohm_m_s": {"300 K": [33, 34, 34, 49], "600 K": [45, 45, 46, 55], "900 K": [55, 55, 55, 63]}, "undoped_seebeck_coefficient_microvolt_per_K": {"300 K": -40, "600 K": -35, "900 K": -41}, "undoped_seebeck_coefficient_with_scattering_by_density_of_states_microvolt_per_K": {"300 K": -69, "600 K": -32, "900 K": -26}, "undoped_conductivity_over_relaxation_time_1e18_per_ohm_m_s": {"300 K": 33, "600 K": 45, "900 K": 55}, "undoped_carriers_of_each_sign_per_cm3": {"300 K": 6.6e+20, "600 K": 9.2e+20, "900 K": 1.2e+21}, "fermi_level_above_the_conduction_band_bottom_eV": {"300 K": [0.06, 0.06, 0.06, 0.19], "600 K": [0.16, 0.16, 0.16, 0.25], "900 K": [0.25, 0.25, 0.25, 0.33]}, "conductivity_mass_in_electron_masses": {"300 K": [0.58, 0.58, 0.58, 0.58], "600 K": [0.58, 0.58, 0.58, 0.6], "900 K": [0.61, 0.61, 0.61, 0.63]}, "seebeck_mass_in_electron_masses": {"300 K": [1.5, 1.5, 1.4, 0.47], "600 K": [0.69, 0.69, 0.68, 0.54], "900 K": [0.59, 0.59, 0.58, 0.53]}, "highest_power_factor_over_relaxation_time_1e10_W_per_m_K2_s": {"300 K": 5.4, "600 K": 5.6, "900 K": 9.4}, "doping_at_that_power_factor_per_cm3": {"300 K": 1e+17, "600 K": 1e+17, "900 K": 1e+17}, "seebeck_coefficient_at_that_power_factor_microvolt_per_K": {"300 K": -40, "600 K": -35, "900 K": -41}, "gap_of_these_bands_eV": 0.0}, "structure": {"cell": {"a": 4.591}, "sites": [["Cs", "1a", 0, 0, 0], ["Yb", "1b", 0.5, 0.5, 0.5], ["F", "3c", 0, 0.5, 0.5]], "relaxed_in": "r²SCAN", "starting_structure": "a calculated one from the Materials Project"}, "ground_state": {"method": "r²SCAN", "program": "dft", "energy_above_hull_meV_per_atom": 4, "magnetic_order": "none"}, "notes_on_the_results": {"notes": ["The undoped crystal's own electrons and holes change the coefficient by 10 μV/K or more up to 10²⁰ per cm³ at 300 K, up to 10²⁰ at 600 K and up to 10²¹ at 900 K, and the second set's often at heavier doping and lower temperature too. Those values hang on the gap, and on giving electrons and holes the same relaxation time. r²SCAN can close a real gap. HSE06 gives these bands a gap of 1.18 eV.", "The bands have next to no gap or overlap, against a gap or overlap of under 0.05 eV without spin–orbit coupling. A narrow gap or an overlap can change much with the method, and these results with it. r²SCAN puts empty f bands too low and filled ones too high, so these results would be unreliable if the narrow f bands of Yb lay near a band edge, which this calculation doesn't tell.", "Within 0.3 eV of their bottom, the conduction bands have minima at a point near k = (0.15, 0.1, 0.01) (one valley). Here k is in the reciprocal axes of the conventional cell. Valleys with a barrier of under 15 meV between them count as one.", "If the real crystal has a gap, even HSE06 may leave it too narrow or closed, since the structure was relaxed without one, which can move the bonds that set it.", "The highest power factor is sought among the dopings of 10¹⁷ to 10²¹ per cm³ that give the coefficient the carriers' own sign, and leave the Fermi level within 0.5 eV of the gap. At 300, 600 and 900 K it is still rising at one of those limits. At 300, 600 and 900 K its coefficient is under 100 μV/K in size, so the carriers' own conduction of heat would leave a poor thermoelectric.", "The remaining notes are on the crystal's structure and ground state.", "r²SCAN puts ytterbium's filled 4f states too high, which often closes a gap. In that functional the crystal's electrons nearly fill whole bands, so the real one may well be a semiconductor.", "Spin–orbit coupling takes the ground state's density of states at the Fermi level from 0.28 to 0.00 per eV per atom."]}, "run_times": {"this_property": ["r²SCAN+SOC single point with band energies (5 atoms, 9×9×9 k-mesh, bands at 28 k-points): 21 s on 4 vCPUs (Intel Xeon).", "r²SCAN+SOC single point with band energies, 3 runs (5 atoms, 9×9×9 k-mesh): from 7 s (bands at 46 k-points) to 12 s (bands at 109 k-points) on 16 vCPUs (AMD EPYC), summing to 27 s.", "BoltzTraP2, band interpolation and Boltzmann transport (5 atoms, 7 bands, 205 irreducible k-points): 15 s on 4 vCPUs (Intel Xeon).", "BoltzTraP2, band interpolation and search for valleys (5 atoms, 7 bands, 205 irreducible k-points): 17 s on 4 vCPUs (Intel Xeon).", "Together these used 11 vCPU-minutes."]}}